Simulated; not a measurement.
{"formula": "Ta4GeB", "space_group": "P4/mcc", "property": "optical response and colour of a metal", "method": {"name": "r²SCAN", "program": "dft", "known_error": "In our tests on 21 metals, its reflectance near 633 nm missed the measured one by 4 percentage points in the median, but by 19 to 28 in copper, TiN and AuAl₂, and in an earlier test by 38 in VN."}, "notes": ["The spectrum is that of independent particles, without local fields or spin–orbit coupling. The free electrons' damping isn't calculated, but taken as 0.1 eV. The transitions between bands are smeared by 0.1 eV, and their lifetimes, which would smooth peaks and dips, are left out.", "A reflectance is a flat surface's at normal incidence, and the colour is that of its mirror reflection in daylight. They and ε are means over polarisations. The film is free-standing and has that mean ε, and the sunlight is AM1.5G. The sphere is far smaller than the wavelength, and a value for a range is a mean over photon energy.", "The lowest plasmon is taken as the first energy at which ε₁ rises through zero with an ε₂ under 2, or under 5 if that zero is sharp. The strongest peak of energy loss can lie far higher. Over 8 eV ε₁ often grazes zero, so the plasmon can be many eV wide, and another zero could have counted. Its energy hasn't been tested against measurement."], "values": {"unscreened_plasma_energy_of_free_electrons_eV": 3.79, "least_unscreened_plasma_energy_over_polarisations_eV": 3.04, "polarisation_of_plasmon_and_onset": "along c", "lowest_plasmon_eV": 21.9, "interband_onset_eV": null, "reflectance_percent": {"450 nm": 50, "550 nm": 53, "633 nm": 54, "650 nm": 54}, "permittivity_at_633_nm": {"ε1": 6.9, "ε2": 24}, "interband_ε2": {"0.5 eV": 43, "0.75 eV": 36, "1 eV": 33, "1.25 eV": 26, "1.5 eV": 25, "2 eV": 24, "3 eV": 18, "5 eV": 11}, "colour_CIELAB": {"L*": 78, "a*": 0, "b*": 3, "C*": 3}, "sunlight_absorbed_by_an_opaque_piece_percent": 45, "daylight_through_a_10_nm_film_percent": 19, "width_of_hyperbolic_range_eV": 0.0, "absorption_of_a_small_sphere_in_water_um2_per_um3": {"400 to 700 nm": 11, "700 to 1350 nm": 4.5}, "mean_interband_ε2_from_800_to_2500_nm": 32}, "structure": {"cell": {"a": 6.006, "c": 5.033}, "sites": [["Ta", "8m", 0.1838, 0.3568, 0], ["Ge", "2a", 0, 0, 0.25], ["B", "2c", 0.5, 0.5, 0.25]], "relaxed_in": "r²SCAN", "starting_structure": "a calculated one from the Alexandria database"}, "ground_state": {"method": "r²SCAN", "program": "dft", "energy_above_hull_meV_per_atom": 25, "magnetic_order": "none"}, "notes_on_the_results": {"notes": ["The free electrons' plasma energy is 3.79 eV (3.0 across c and 5.0 along c). The plasmon is given for light polarised along c, where the crystal conducts best. That polarisation's ε₁ first rises through zero at 0.94 eV, but with an ε₂ of 30 that is too damped to count as a plasmon. The lowest zero that is sharp, or has little loss, is the plasmon at 21.90 eV.", "For light polarised along c, the ε₂ of the transitions between bands is already over 1 at 0.3 eV, the lowest energy that is looked at, so no onset is given. A clear window, in which it stays under 1 just above the plasmon, is looked for only where the plasmon lies under 5 eV.", "The absorption of a small sphere of it in water has no strong, clear peak between 0.5 and 5 eV, but rises to 41 μm² per μm³ by 5 eV. The sphere's plasmon needs ε₁ near −3.5 and a small ε₂.", "From 6.18 eV to 7.18 eV, ε₁ is negative for one polarisation and positive for another, and that is the widest of several such stretches. But to count as hyperbolic it has to be larger in size than ε₂ in both, and no such range is 0.05 eV wide. Within that stretch it comes nearest at 6.40 eV, where ε is −1.1 + 9.9i across c and 1.8 + 11i along c."]}, "run_times": {"this_property": ["r²SCAN single point with independent-particle optics (12 atoms, 300 k-points, 96 empty bands, k·p interpolation between the k-points): 36 min on 4 vCPUs (AMD EPYC)."]}}